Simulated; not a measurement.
{"reaction": "[MoO₂(OH)₂(H₂O)] + HF ⇌ [MoO₂F(OH)(H₂O)₂]", "what": "Exchange of hydroxide, oxide or water for HF, to give Mo(VI) with 1 × fluoride, at a net charge of 0", "ligand": {"name": "fluoride", "as_a_neutral_molecule": "HF", "SMILES_without_its_movable_protons,_and_with_its_donors_numbered": "[F-:1]"}, "about": "An equilibrium in water at 25 °C and infinite dilution, of the sort that decides what wet etches, cleans and polishes dissolve and keep in solution. A complex here has one central atom, and is given in its lowest form found, with whatever number of bound waters that has. Ions and ligands are crossed to fill series, so many of these species would really precipitate, polymerise or react further, or form too slowly to be seen, and none of that is considered.", "series": ["Exchange of hydroxide, oxide or water for HF, to give M(VI) with 1 × fluoride, at a net charge of 0", "Exchange of hydroxide, oxide or water for L, with a charge of 0, to give Mo(VI) with 1 × L, at a net charge of 0", "Exchange of hydroxide, oxide or water for HF, to give Mo(VI) with n × fluoride, at a net charge of 0", "Exchange of hydroxide, oxide or water for HF, to give Mo(VI) with 1 × fluoride, at a net charge of q"], "method": {"solvent": "There are two models of the water, both inside a continuum. The fuller one gives each solute 12 explicit outer waters, beyond any that are bound to its centre. The other has no outer waters. The continuum has no hydrogen bonds, and hydrates small or highly charged ions too weakly, so without outer waters a reaction that neutralises charge is often too favourable by many powers of ten.", "structures": "The learned potential OrbMol-v2, with a cheap continuum and corrections from DFT, searched the number of bound waters, the donors, the protons' places, the shape and the conformation. The lowest forms were then relaxed in B3LYP-D4 by PySCF, in C-PCM water with SMD's radii, with def2-SVP on H to F, def2-TZVP on heavier atoms (less the main groups' f functions), and diffuse functions on N, chalcogens and halogens. They were ranked by their free energy in ωB97M-V, the main method, less 8 kJ/mol for each bound water, which is our estimate of its gain from outer waters. The lowest was given outer waters, as were any close second and any likely form with one or two more bound waters, which may last only among outer ones. The lowest of those was then taken, by that method and the potential's vibrations, or by DFT's own where those were in doubt. It's used in every method. The model with no outer waters uses the form from which that cluster was begun, which needn't be its own lowest. Except under its clusters, a species is described below as it is with no outer waters.", "outer_waters": "The learned potential searched about 250 arrangements of the outer waters on that form, and B3LYP-D4 relaxed the whole of the likeliest cluster in which the solute keeps its protons and ligands. Its vibrations are from one-sided differences of DFT's forces, less the potential's estimate of their anharmonic error. A solute X has the chemical potential of X(H₂O)₁₂, less that of (H₂O)₁₂ at a twelfth of the liquid's concentration. One minimum so stands for the liquid's many arrangements. Bound waters may come off as it relaxes, which leaves more than 12 outer ones, and those further ones are subtracted at water's own chemical potential. The solute's conformation isn't searched again among the waters, so it may keep an inner hydrogen bond that they would really open. A free ligand, or an ion with only water's ligands, usually has the mean of two or three independent searches. Any CCSD(T) value with outer waters is ωB97M-V's, plus what CCSD(T) changes in the reaction without them, in which each proton is for this counted as H₃O⁺ less H₂O. There is none if a species has another form among the waters.", "free_energies": "All methods share the terms for nuclear motion: a rigid rotor with B3LYP-D4's unscaled harmonic vibrations, from differences of its forces, with Grimme's free-rotor entropy for modes under about 100 cm⁻¹. Small imaginary wavenumbers, which waters' nearly free turns often give, count as real. The terms include the spin's multiplicity and the symmetry number, which for a complex and its clusters is that of its donors on the nearest ideal polyhedron, halved if it's chiral and its ligand isn't. A linear complex has the whole molecule's, if that is larger. Other forms, conformers and orbital degeneracy aren't counted. Solutes are at 1 mol/L, and water is the pure liquid.", "stand_ins": "So it searched again, with a closed-shell element standing in for the centre, for the outer waters of [MoO₂(OH)₂(H₂O)], and for the outer waters of [MoO₂F(OH)(H₂O)₂]. DFT relaxed both results with the real element, and the second was taken if it was clearly lower or a new form.", "energies": "Final energies are single points by PySCF, in the def2-TZVPD basis with density fitting, in SMD's continuum of water at 25 °C, with SMD18's radii for Br and I and at least 2 Å for each metal. Elements past Kr have def2's scalar-relativistic core potentials, and there is no other relativity, no spin–orbit coupling and no counterpoise correction. The second continuum is C-PCM, with 1.2 times the van der Waals radii (1.32 Å for H, and at least 2.4 Å for metals) and no surface tensions. The values in a vacuum are on the same structures. There most ions with two or more negative charges don't bind their last electrons, which only the basis holds in. CCSD(T) is a composite estimate of its basis limit in a vacuum, with ωB97M-V's solvation energy added: Hartree–Fock in quadruple zeta, MP2's correlation extrapolated from triple and quadruple zeta (both by PySCF), and Psi4's DLPNO-CCSD(T) less its local MP2 in triple zeta, with its normal cut-offs, but for a tight one on pairs and looser ones on triples. The bases are jun-cc-pV(n+d)Z for H, B to F and Al to Cl, cc-pwCVnZ for the d block, and aug-cc-pwCVnZ less its highest diffuse shell for the heavier p block, with core potentials from Cu on. The d block's outer cores and the heavier p block's d shells are correlated, and other cores are frozen. On 14 small reactions of ours, the local approximation was 0.014 eV (0.6% of their mean size) from canonical CCSD(T) on average, and at most 0.04 eV (3%), and bound every complex a little too weakly. The local approximation can err more for a metal's oxo ions than for other species. On seven such reactions it was within 0.04 eV of canonical CCSD(T) for four, and off by 1.0, 2.2 and 2.3 powers of ten for the rest, the last being for HMnO₄'s pKa with no outer waters, which it puts at −2.0 against the canonical −4.3 (about 50% off).", "water": "With outer waters, a water molecule's chemical potential is the step from (H₂O)₁₂ to (H₂O)₁₃, by the means of about 16 searches of each. Without them, it's that of one molecule in the continuum, at 55.34 mol/L.", "properties": "Charges, spins and Wiberg's bond orders are of ωB97M-V's orbitals in SMD, in intrinsic atomic orbitals that are built on the free atoms' Hartree–Fock orbitals. The frontier levels are that calculation's too, where the lowest empty one is often a diffuse state, and the dipole is about the centre of mass.", "tests": "Of 464 species that were searched again with twice the starts, 13 came out over 14 kJ/mol lower with outer waters, which is 2.5 powers of ten in a constant, and 13 as much higher. The largest fall was 25 kJ/mol. Of 925 searches of outer waters on ions that had several, 1 ended over 25 kJ/mol above their middle one, or the lower of two. Such a stray is left out, but wouldn't be noticed in a complex with a ligand, which nearly always has only one. In 189 reactions with no outer waters, ωB97M-V/def2-QZVPPD was 2.9 kJ/mol from the main method on average (4.2% of their free energies' mean size). In 189 reactions with no outer waters, ωB97M-V by Psi4 was 0.9 kJ/mol from the main method on average (1.3% of their free energies' mean size).", "runs": "The runs below include those on rival forms, whose warnings needn't apply to the forms that are used."}, "results": [{"model": "with 12 outer waters", "equation": "[MoO₂(OH)₂(H₂O)] + HF ⇌ [MoO₂F(OH)(H₂O)₂]", "known_error": "We found too few measured constants of this sort to check it. As a rough guide, this is the check of our binding constants. Against 553 binding constants that were measured, or follow from measured constants, ωB97M-V's values with 12 outer waters were 2.5 powers of ten off on average (50% of their mean size), with a mean error of +1.8.", "scatter": "Independent searches of one solute's outer waters scatter by about 6 kJ/mol, which here is a standard deviation of about 1.4 in the value.", "log₁₀ K of exchange": {"ωB97M-V": 5.9, "PBE0-D3(BJ)": 2.8, "r²SCAN-D4": 4.2, "CCSD(T)": 6.1}, "agreement": "The 4 methods agree in sign, and span 3.3, or 56% of ωB97M-V's value. They share the structures and the model of the water, whose errors aren't in that spread."}, {"model": "with no outer waters", "equation": "[MoO₂(OH)₂(H₂O)] + HF ⇌ [MoO₂F(OH)(H₂O)₂]", "known_error": "We found too few measured constants of this sort to check it. As a rough guide, this is the check of our binding constants. Against 553 binding constants that were measured, or follow from measured constants, ωB97M-V's values with no outer waters were 9.3 powers of ten off on average (185% of their mean size), with a mean error of +9.3.", "log₁₀ K of exchange": {"ωB97M-V": 5.6, "PBE0-D3(BJ)": 4.4, "r²SCAN-D4": 6.4, "LC-ωPBE-D3(BJ)": 5.6, "CCSD(T)": 5.7}, "agreement": "The 5 methods agree in sign, and span 2.0, or 36% of ωB97M-V's value. They share the structures and the model of the water, whose errors aren't in that spread.", "in_another_continuum": {"ωB97M-V in C-PCM": 6.3}}], "free_energy's_parts_kJ_per_mol": {"ωB97M-V energy in a vacuum": -69.7, "ωB97M-V SMD solvation": -3.1, "B3LYP-D4 nuclear motion, with spin and symmetry": 40.8, "total with no outer waters": -31.9, "ωB97M-V change to the model with outer waters": -1.9, "total with 12 outer waters": -33.8}, "species": [{"species": "[MoO₂(OH)₂(H₂O)]", "spin": "singlet", "coordination_number": 5, "shape": "distorted trigonal bipyramidal", "opposite_each_other": ["H₂O and O"], "bonds_to_the_centre": [{"donor": "O", "B3LYP-D4_lengths_Å": [1.7, 1.703], "ωB97M-V_bond_orders": [1.75, 1.68]}, {"donor": "OH", "B3LYP-D4_lengths_Å": [1.896, 1.897], "ωB97M-V_bond_orders": [0.8, 0.8]}, {"donor": "H₂O", "B3LYP-D4_lengths_Å": [2.483], "ωB97M-V_bond_orders": [0.14]}], "ωB97M-V_charges_e": {"Mo": 1.93, "O, on average": -0.63, "OH, on average": -0.39, "H₂O": 0.1}, "most_positive_proton": {"on": "O", "ωB97M-V_charge_e": 0.43, "B3LYP-D4_bond_length_Å": 0.971}, "ωB97M-V_levels_eV": {"highest filled": -11.196, "lowest empty": 0.038}, "ωB97M-V_dipole_D": 10.47, "ωB97M-V_SMD_solvation_energy_kJ_per_mol": -120.3, "CCSD_T1_diagnostic": 0.0241, "B3LYP-D4_zero_point_energy_kJ_per_mol": 149.5, "symmetry_number": 1, "searched": {"relaxations by the learned potential": 264, "constitutions ranked by DFT": 19, "forms that DFT began to relax": 7}, "other_forms": [{"form": "[MoO₂(OH)₂]", "spin": "singlet", "shape": "tetrahedral", "donors": {"O": 2, "OH": 2}, "free_energy_above_it_with_no_outer_waters_kJ_per_mol": {"ωB97M-V": -6.1, "PBE0-D3(BJ)": -9.2, "r²SCAN-D4": -2.3, "LC-ωPBE-D3(BJ)": -9.4}}, {"form": "[MoO₂(OH)₂(H₂O)₂]", "spin": "singlet", "shape": "octahedral", "donors": {"O": 2, "OH": 2, "H₂O": 2}, "free_energy_above_it_with_no_outer_waters_kJ_per_mol": {"ωB97M-V": 10.7, "PBE0-D3(BJ)": 14.3, "r²SCAN-D4": 7.0, "LC-ωPBE-D3(BJ)": 12.9}}], "forms_compared_with_outer_waters": {"about": "Each is from its own search, and as DFT left it. Their free energies are by ωB97M-V and the learned potential's vibrations, and are unsure by about 10 kJ/mol. ", "forms": [{"form": "[MoO₂(OH)₂(H₂O)]", "spin": "singlet", "shape": "trigonal bipyramidal", "donors": {"O": 2, "OH": 2, "H₂O": 1}, "free_energy_kJ_per_mol": 0}, {"form": "[MoO₂(OH)₂(H₂O)₂]", "spin": "singlet", "shape": "octahedral", "donors": {"O": 2, "OH": 2, "H₂O": 2}, "free_energy_kJ_per_mol": 9}]}, "its_clusters_with_outer_waters": [{"hydrogen_bonds_given_to_the_outer_waters": 4, "hydrogen_bonds_taken_from_them": 5, "ωB97M-V_charge_on_them_e": 0.09, "B3LYP-D4_bonds_to_the_centre_Å": {"O": [1.704, 1.709], "OH": [1.871, 1.904], "H₂O": [2.471]}, "ωB97M-V_chemical_potential_less_that_with_no_outer_waters_kJ_per_mol": 11.8}, {"hydrogen_bonds_given_to_the_outer_waters": 4, "hydrogen_bonds_taken_from_them": 5, "ωB97M-V_charge_on_them_e": 0.13, "B3LYP-D4_bonds_to_the_centre_Å": {"O": [1.706, 1.715], "OH": [1.875, 1.879], "H₂O": [2.465]}, "ωB97M-V_chemical_potential_less_that_with_no_outer_waters_kJ_per_mol": 10.9}]}, {"species": "HF", "spin": "singlet", "most_positive_proton": {"on": "F", "ωB97M-V_charge_e": 0.511, "B3LYP-D4_bond_length_Å": 0.936}, "ωB97M-V_most_negative_donor's_charge_e": -0.51, "ωB97M-V_levels_eV": {"highest filled": -14.327, "lowest empty": 2.126}, "ωB97M-V_dipole_D": 2.17, "ωB97M-V_SMD_solvation_energy_kJ_per_mol": -17.9, "CCSD_T1_diagnostic": 0.01, "B3LYP-D4_zero_point_energy_kJ_per_mol": 23.4, "symmetry_number": 1, "searched": {"relaxations by the learned potential": 88, "constitutions ranked by DFT": 1, "forms that DFT began to relax": 1}, "its_clusters_with_outer_waters": [{"hydrogen_bonds_given_to_the_outer_waters": 1, "hydrogen_bonds_taken_from_them": 2, "ωB97M-V_charge_on_them_e": 0.17, "ωB97M-V_chemical_potential_less_that_with_no_outer_waters_kJ_per_mol": -12.1}, {"hydrogen_bonds_given_to_the_outer_waters": 1, "hydrogen_bonds_taken_from_them": 1, "ωB97M-V_charge_on_them_e": 0.16, "ωB97M-V_chemical_potential_less_that_with_no_outer_waters_kJ_per_mol": -9.1}, {"hydrogen_bonds_given_to_the_outer_waters": 1, "hydrogen_bonds_taken_from_them": 2, "ωB97M-V_charge_on_them_e": 0.17, "ωB97M-V_chemical_potential_less_that_with_no_outer_waters_kJ_per_mol": -8.6}]}, {"species": "[MoO₂F(OH)(H₂O)₂]", "spin": "singlet", "coordination_number": 6, "shape": "distorted octahedral", "opposite_each_other": ["H₂O and O", "H₂O and O"], "bonds_to_the_centre": [{"donor": "F", "B3LYP-D4_lengths_Å": [1.928], "ωB97M-V_bond_orders": [0.55]}, {"donor": "O", "B3LYP-D4_lengths_Å": [1.698, 1.701], "ωB97M-V_bond_orders": [1.76, 1.73]}, {"donor": "OH", "B3LYP-D4_lengths_Å": [1.909], "ωB97M-V_bond_orders": [0.78]}, {"donor": "H₂O", "B3LYP-D4_lengths_Å": [2.352, 2.382], "ωB97M-V_bond_orders": [0.19, 0.17]}], "ωB97M-V_charges_e": {"Mo": 1.93, "F": -0.58, "O, on average": -0.6, "OH": -0.4, "H₂O, on average": 0.13}, "most_positive_proton": {"on": "O", "ωB97M-V_charge_e": 0.435, "B3LYP-D4_bond_length_Å": 0.972}, "ωB97M-V_levels_eV": {"highest filled": -11.153, "lowest empty": 0.109}, "ωB97M-V_dipole_D": 12.56, "ωB97M-V_SMD_solvation_energy_kJ_per_mol": -141.4, "CCSD_T1_diagnostic": 0.0228, "B3LYP-D4_zero_point_energy_kJ_per_mol": 185.5, "symmetry_number": 1, "searched": {"relaxations by the learned potential": 264, "constitutions ranked by DFT": 12, "forms that DFT began to relax": 6}, "other_forms": [{"form": "[MoO₂F(OH)(H₂O)]", "spin": "singlet", "shape": "trigonal bipyramidal", "donors": {"F": 1, "O": 2, "OH": 1, "H₂O": 1}, "free_energy_above_it_with_no_outer_waters_kJ_per_mol": {"ωB97M-V": 7.9, "PBE0-D3(BJ)": 3.5, "r²SCAN-D4": 10.7, "LC-ωPBE-D3(BJ)": 5.1}}, {"form": "[MoO₂F(OH)]", "spin": "singlet", "shape": "tetrahedral", "donors": {"F": 1, "OH": 1, "O": 2}, "free_energy_above_it_with_no_outer_waters_kJ_per_mol": {"ωB97M-V": 7.9, "PBE0-D3(BJ)": 0.3, "r²SCAN-D4": 14.6, "LC-ωPBE-D3(BJ)": 1.9}}], "B3LYP-D4_harmonic_wavenumbers_cm⁻¹": "104 117 140 151 154 201 203 218 260 274 283 287 331 366 390 470 549 588 602 616 745 924 990 1569 1586 3745 3748 3757 3823 3826", "B3LYP-D4_atoms_Å": "Mo 0.000 0.000 0.000; F 1.709 0.405 0.796; O 0.570 -0.880 -1.340; O -1.769 -0.682 0.229; O -0.403 1.535 -0.605; O 0.416 -1.986 1.246; O -0.463 0.685 2.202; H -1.842 -1.624 0.458; H 0.381 -1.886 2.212; H 1.280 -2.390 1.058; H 0.282 0.688 2.825; H -1.188 0.218 2.649", "its_clusters_with_outer_waters": [{"hydrogen_bonds_given_to_the_outer_waters": 5, "hydrogen_bonds_taken_from_them": 4, "ωB97M-V_charge_on_them_e": 0.21, "B3LYP-D4_bonds_to_the_centre_Å": {"F": [1.939], "O": [1.704, 1.711], "OH": [1.893], "H₂O": [2.303, 2.347]}, "ωB97M-V_chemical_potential_less_that_with_no_outer_waters_kJ_per_mol": -0.4}], "the_first_cluster's_B3LYP-D4_atoms_Å": "Mo 0.000 0.000 0.000; F 1.495 1.147 0.458; O 0.905 -1.177 -0.852; O -1.545 -1.003 0.436; O -0.671 1.004 -1.202; O 0.819 -0.937 1.990; O -0.877 1.372 1.629; H -1.510 -1.919 0.851; H 0.147 -1.254 2.647; H 1.434 -1.711 1.850; H -0.258 1.984 2.123; H -1.461 0.955 2.309; O -1.574 -3.389 1.560; H -1.416 -3.055 2.471; H -2.522 -3.683 1.524; O 2.427 -3.055 1.610; H 1.814 -3.540 1.002; H 2.488 -3.605 2.406; O 2.394 0.800 3.483; H 2.388 0.447 4.385; H 1.853 0.166 2.955; O -4.188 -4.079 1.357; H -4.721 -3.306 1.673; H -4.470 -4.825 1.908; O -1.030 -1.847 3.763; H -0.783 -1.977 4.691; H -1.708 -1.128 3.748; O -2.713 0.240 3.326; H -3.370 0.126 2.605; H -3.136 0.801 3.992; O 0.801 2.947 2.982; H 1.427 2.238 3.280; H 0.407 3.301 3.794; O 0.536 -3.950 -0.152; H 0.615 -3.079 -0.588; H -0.245 -3.845 0.438; O -3.143 2.609 0.465; H -2.282 2.327 0.846; H -3.492 3.261 1.091; O -5.582 -1.846 2.139; H -5.069 -1.117 1.723; H -5.495 -1.699 3.093; O -4.008 0.000 0.804; H -3.880 0.968 0.664; H -3.117 -0.391 0.607; O -5.553 -1.033 -1.291; H -5.028 -0.653 -0.551; H -6.259 -1.533 -0.855"}], "run_times": ["a search by a learned potential (OrbMol-v2, with a cheap continuum), with single points by B3LYP-D4 in C-PCM water in PySCF, 4 runs (2 to 15 atoms): 18 to 114 s each on 8 vCPUs (AMD EPYC, Intel Xeon).", "relaxation of the likeliest forms by B3LYP-D4 in C-PCM water, in PySCF, 3 runs (12 to 13 atoms): 57 to 262 s each on 8 vCPUs (AMD EPYC, Intel Xeon).", "a search by a learned potential (OrbMol-v2, with a cheap continuum), with single points and forces by B3LYP-D4 in C-PCM water in PySCF, 2 runs (15 to 16 atoms): 126 to 176 s each on 8 vCPUs (AMD EPYC).", "relaxation of the likeliest forms by B3LYP-D4 in C-PCM water, in PySCF, 2 runs (2 to 3 atoms): 16 to 17 s each on 4 vCPUs (AMD EPYC).", "vibrations by B3LYP-D4 in C-PCM water, in PySCF, 7 runs (2 to 12 atoms): 5 to 414 s each on 4 vCPUs (AMD EPYC, Intel Xeon).", "def2-TZVPD single points in PySCF, in four functionals in SMD water, and in ωB97M-V also in C-PCM and a vacuum, 11 runs (2 to 13 atoms): 9 to 314 s each on 4 vCPUs (AMD EPYC, Intel Xeon).", "vibrations by B3LYP-D4 in C-PCM water, in PySCF (13 atoms): 215 s on 16 vCPUs (AMD EPYC).", "a search for forms with more bound waters by a learned potential (OrbMol-v2, with a cheap continuum), with single points by B3LYP-D4 in C-PCM water in PySCF, 2 runs (15 to 16 atoms): 33 to 39 s each on 8 vCPUs (AMD EPYC, Intel Xeon).", "a search of outer waters by a learned potential (OrbMol-v2, with a cheap continuum), 8 runs (38 to 49 atoms): 374 to 981 s each on 32 vCPUs (AMD EPYC, Intel Xeon).", "relaxation with outer waters by B3LYP-D4 in C-PCM water, in PySCF, 13 runs (38 to 49 atoms): 313 to 1,346 s each on 16 vCPUs (AMD EPYC, Intel Xeon).", "a search of outer waters by a learned potential (OrbMol-v2, with a cheap continuum), with a closed-shell stand-in for the centre, 5 runs (46 to 49 atoms): 725 to 1,336 s each on 32 vCPUs (AMD EPYC, Intel Xeon).", "def2-TZVPD single points in PySCF, in three functionals in SMD water, 5 runs (46 to 49 atoms): 885 to 1,210 s each on 16 vCPUs (AMD EPYC, Intel Xeon).", "vibrations with outer waters by B3LYP-D4 in C-PCM water, in PySCF, 9 runs (38 to 48 atoms): 856 to 1,438 s each on 32 vCPUs (AMD EPYC).", "def2-TZVPD single points in PySCF, in three functionals in SMD water, 3 runs (38 atoms): 551 to 857 s each on 8 vCPUs (AMD EPYC, Intel Xeon)."]}